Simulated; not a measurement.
{"material": "amorphous Nb₀.₈Hf₀.₂O₂.₄ on 4H-SiC", "family": "amorphous insulators on GaN and silicon carbide", "design": {"channel": "4H-SiC", "host": "Nb", "guest": "Hf", "share": 0.2, "nitrogen": 0}, "what": "one cell of amorphous Nb₀.₈Hf₀.₂O₂.₄", "formula": "Hf6Nb24O72", "method": "Quenched from the melt with the learned potential PET-MAD, which also gave the vibrations, and relaxed with its cell in r²SCAN (our DFT code). The gap with vibrations is from one snapshot, so its difference from the gap at rest is noisy. A gap is at Γ. It passes over one filled level for every 20 anions, and up to as many empty ones that are spread over fewer than ten atoms. Our DFT code is version 0.2.0, and VASP is version 6.6.1, in our patched build r10. PET-MAD gives forces in two ways, as the gradient of its energy and by a quicker direct prediction, which needn't agree with it. This cell was quenched with the gradient, and the glasses in the method's own check against measurements with the direct forces. The optical permittivity is from r²SCAN in VASP.", "check_against_measurements": {"summary": "Barriers for holes were compared with 18 photoemission values from three groups, mostly of simple oxides on GaN. A change of insulator within one group's values was 0.63 eV off, against 1.03 eV for predicting no change, but among the metal oxides alone it was hardly better than predicting no change. Barriers for electrons failed the same check (1.6 eV off, no better than no change), and oxynitrides, the interface's own dipole and the other properties are unchecked.", "properties": {"barrier for holes": {"bar": "missed, with an error in a change of 0.63 eV, where 0.5 was allowed and predicting no change gives 1.03", "least_change_taken_as_resolved": "0.65 eV"}}, "failed": {"barrier for electrons": "an error in a change of 1.63 eV, against a bar of 0.50 and 1.60 for predicting no change"}}, "known_limit": "Against 12 measured cases on GaN and SiC, ten of this method's conduction edges were within about 0.8 eV, as often high as low. MgO's was about 3 eV too low, and that of an oxide of Al and Ti 1.5 eV too high. So a change in the barrier for electrons between insulators was no better than predicting none.", "caveats": ["By our own rule, a cell is partly crystallised if its cations' strongest Bragg peak is over half a perfect crystal's. Glassy ones have 0.15 to 0.4 of it, and some lie between.", "The hybrid's gaps of these glasses can miss those of real films by about 2 eV either way. Silica's is 9.9 eV against a measured 8.9 (Afanas'ev and Stesmans, 2000), and MgO's barriers on GaN are 2.3 eV for holes and 0.1 for electrons, against a measured 1.2 and 2.8 (Supardan and colleagues, 2019)."], "quench_ps": 13.8, "partly_crystallised": false, "density_g_cm3": 4.685, "optical_permittivity_zz": 4.186, "gap_ev": {"r2scan": 3.508, "hse06": 4.564, "dielectric_dependent_pbe0": 5.227, "dielectric_dependent_pbe0_with_vibrations": 4.91}, "cations": {"Hf": {"anions_around": 6.5, "median_bond_angstrom": 2.102}, "Nb": {"anions_around": 5.375, "median_bond_angstrom": 1.951}}, "largest_force_left_ev_angstrom": 0.043, "structure_from_learned_potential": {"lattice_angstrom": [[11.693, 0.0, 0.0], [0.0, 11.693, 0.0], [0.0, 0.0, 11.693]], "sites_fractional": [["O", 0.0049, 0.3269, 0.0887], ["Nb", 0.6098, 0.4721, 0.8897], ["Nb", 0.6525, 0.3522, 0.5932], ["Nb", 0.8842, 0.4298, 0.362], ["O", 0.5804, 0.7779, 0.9342], ["O", 0.804, 0.0584, 0.4924], ["O", 0.9432, 0.999, 0.9931], ["Nb", 0.7329, 0.7115, 0.9703], ["Hf", 0.5347, 0.1524, 0.2033], ["O", 0.8357, 0.9464, 0.2745], ["O", 0.5415, 0.2948, 0.5017], ["O", 0.6705, 0.1278, 0.3112], ["Nb", 0.7544, 0.054, 0.6701], ["Nb", 0.3353, 0.365, 0.0988], ["O", 0.3996, 0.1992, 0.0938], ["O", 0.9157, 0.4469, 0.7181], ["O", 0.9216, 0.6939, 0.655], ["O", 0.1612, 0.8663, 0.0487], ["Nb", 0.4157, 0.7101, 0.9102], ["O", 0.8502, 0.1185, 0.1548], ["Nb", 0.3903, 0.9543, 0.3483], ["Hf", 0.2622, 0.7429, 0.1396], ["O", 0.988, 0.8752, 0.4743], ["O", 0.8556, 0.7462, 0.8785], ["O", 0.482, 0.5667, 0.8645], ["O", 0.3028, 0.2459, 0.5199], ["O", 0.1287, 0.0711, 0.5956], ["O", 0.278, 0.6964, 0.45], ["O", 0.1054, 0.9259, 0.8163], ["Nb", 0.8623, 0.2796, 0.1125], ["O", 0.8148, 0.216, 0.9671], ["O", 0.7885, 0.7258, 0.342], ["Nb", 0.783, 0.0583, 0.9915], ["O", 0.4654, 0.9923, 0.1906], ["O", 0.6387, 0.579, 0.0459], ["O", 0.637, 0.9553, 0.6385], ["O", 0.3191, 0.7834, 0.802], ["Nb", 0.8247, 0.1018, 0.3285], ["O", 0.746, 0.5694, 0.8614], ["O", 0.8954, 0.9683, 0.6651], ["O", 0.1116, 0.6455, 0.1133], ["O", 0.3079, 0.1484, 0.7679], ["Nb", 0.2198, 0.1943, 0.641], ["O", 0.615, 0.3895, 0.7529], ["O", 0.4014, 0.8173, 0.0432], ["O", 0.5923, 0.3665, 0.0008], ["Hf", 0.4043, 0.3031, 0.3905], ["O", 0.6951, 0.1995, 0.6631], ["O", 0.2438, 0.9476, 0.4099], ["Hf", 0.9222, 0.598, 0.808], ["O", 0.7326, 0.8917, 0.0341], ["O", 0.9666, 0.492, 0.2428], ["Nb", 0.0965, 0.977, 0.9669], ["O", 0.5535, 0.5789, 0.278], ["O", 0.0084, 0.3888, 0.4667], ["O", 0.8613, 0.2776, 0.2959], ["O", 0.1172, 0.3094, 0.6717], ["O", 0.514, 0.754, 0.6939], ["O", 0.3105, 0.6041, 0.2314], ["Nb", 0.0523, 0.5062, 0.092], ["O", 0.0415, 0.6714, 0.444], ["O", 0.9686, 0.527, 0.9597], ["O", 0.3917, 0.4763, 0.423], ["O", 0.7219, 0.7445, 0.5418], ["O", 0.7493, 0.037, 0.8383], ["Nb", 0.9558, 0.3367, 0.6108], ["Nb", 0.7641, 0.8164, 0.2136], ["Nb", 0.9006, 0.7171, 0.5056], ["O", 0.5419, 0.325, 0.2484], ["O", 0.089, 0.6585, 0.7995], ["O", 0.4514, 0.0319, 0.9421], ["Hf", 0.5453, 0.9196, 0.053], ["O", 0.3035, 0.6433, 0.9911], ["O", 0.1945, 0.4351, 0.0639], ["Nb", 0.1659, 0.7871, 0.7551], ["O", 0.3727, 0.812, 0.2737], ["Nb", 0.6096, 0.462, 0.1684], ["O", 0.8196, 0.7042, 0.1075], ["O", 0.929, 0.1823, 0.6324], ["Nb", 0.5746, 0.8132, 0.5726], ["O", 0.9847, 0.106, 0.3938], ["O", 0.6352, 0.0822, 0.0702], ["Nb", 0.3948, 0.6199, 0.3621], ["O", 0.7613, 0.4007, 0.1217], ["O", 0.8481, 0.5641, 0.4673], ["O", 0.3439, 0.3113, 0.9314], ["O", 0.4235, 0.1317, 0.3422], ["O", 0.5226, 0.6992, 0.4524], ["O", 0.8039, 0.3461, 0.5232], ["Nb", 0.978, 0.031, 0.5355], ["O", 0.481, 0.9184, 0.471], ["O", 0.4455, 0.4731, 0.1103], ["O", 0.611, 0.8255, 0.201], ["Nb", 0.3456, 0.1508, 0.9352], ["Nb", 0.1526, 0.7943, 0.4219], ["Hf", 0.6705, 0.6056, 0.4181], ["O", 0.1945, 0.1048, 0.9805], ["O", 0.726, 0.4714, 0.3158], ["O", 0.6363, 0.506, 0.5502], ["O", 0.1466, 0.7948, 0.2694], ["O", 0.3039, 0.3297, 0.2519], ["O", 0.1657, 0.8113, 0.606]]}, "structure_after_r2scan": {"lattice_angstrom": [[11.709, -0.121, 0.031], [-0.121, 11.718, 0.144], [0.031, 0.144, 11.504]], "sites_fractional": [["O", 0.0145, 0.3293, 0.0985], ["Nb", 0.6085, 0.4706, 0.8897], ["Nb", 0.6417, 0.3437, 0.596], ["Nb", 0.8837, 0.4333, 0.3648], ["O", 0.5906, 0.7834, 0.9299], ["O", 0.7971, 0.0486, 0.4939], ["O", 0.9522, 0.0075, 0.0028], ["Nb", 0.7365, 0.712, 0.9731], ["Hf", 0.5363, 0.1548, 0.1984], ["O", 0.8344, 0.9544, 0.2741], ["O", 0.5288, 0.2901, 0.5047], ["O", 0.669, 0.1328, 0.3118], ["Nb", 0.7492, 0.0491, 0.6693], ["Nb", 0.3386, 0.3707, 0.0878], ["O", 0.4031, 0.2024, 0.0875], ["O", 0.9097, 0.438, 0.7252], ["O", 0.9167, 0.6899, 0.6547], ["O", 0.1722, 0.8762, 0.0527], ["Nb", 0.4247, 0.7185, 0.8946], ["O", 0.8531, 0.1277, 0.1565], ["Nb", 0.3973, 0.9494, 0.3461], ["Hf", 0.2712, 0.744, 0.1305], ["O", 0.9849, 0.8748, 0.4668], ["O", 0.8598, 0.7418, 0.8789], ["O", 0.4882, 0.5695, 0.8661], ["O", 0.2837, 0.2429, 0.5059], ["O", 0.1202, 0.0648, 0.6025], ["O", 0.2768, 0.6891, 0.4517], ["O", 0.0993, 0.9248, 0.8201], ["Nb", 0.8679, 0.2888, 0.1111], ["O", 0.8264, 0.2236, 0.9632], ["O", 0.7841, 0.7345, 0.3512], ["Nb", 0.7936, 0.0652, 0.9942], ["O", 0.4701, 0.9935, 0.1853], ["O", 0.6424, 0.5827, 0.0507], ["O", 0.6336, 0.9427, 0.6495], ["O", 0.3116, 0.7953, 0.7996], ["Nb", 0.8228, 0.1084, 0.331], ["O", 0.7449, 0.5663, 0.8625], ["O", 0.8893, 0.9555, 0.6661], ["O", 0.1177, 0.6509, 0.1], ["O", 0.3131, 0.1569, 0.7576], ["Nb", 0.2117, 0.1916, 0.6379], ["O", 0.6086, 0.3807, 0.7585], ["O", 0.409, 0.8228, 0.03], ["O", 0.5977, 0.3676, 0.0111], ["Hf", 0.3974, 0.298, 0.3845], ["O", 0.6795, 0.188, 0.6623], ["O", 0.2504, 0.941, 0.4083], ["Hf", 0.9204, 0.592, 0.8082], ["O", 0.7397, 0.8966, 0.0361], ["O", 0.9725, 0.497, 0.2465], ["Nb", 0.1035, 0.9836, 0.9686], ["O", 0.5508, 0.58, 0.2817], ["O", 0.0004, 0.3862, 0.4727], ["O", 0.8587, 0.283, 0.2972], ["O", 0.1058, 0.2992, 0.6732], ["O", 0.502, 0.746, 0.7104], ["O", 0.3085, 0.6028, 0.2284], ["Nb", 0.0593, 0.5092, 0.0917], ["O", 0.0371, 0.6711, 0.444], ["O", 0.9644, 0.5234, 0.9658], ["O", 0.3854, 0.4691, 0.4206], ["O", 0.7126, 0.7369, 0.554], ["O", 0.7597, 0.04, 0.8399], ["Nb", 0.9442, 0.3277, 0.6184], ["Nb", 0.764, 0.8239, 0.2148], ["Nb", 0.898, 0.7184, 0.5021], ["O", 0.5412, 0.3256, 0.2501], ["O", 0.0868, 0.6544, 0.8027], ["O", 0.4624, 0.0411, 0.9331], ["Hf", 0.5529, 0.9243, 0.0474], ["O", 0.3126, 0.648, 0.9801], ["O", 0.1998, 0.442, 0.051], ["Nb", 0.1594, 0.788, 0.7571], ["O", 0.3794, 0.8092, 0.2696], ["Nb", 0.6139, 0.4627, 0.1717], ["O", 0.8221, 0.7108, 0.1135], ["O", 0.9116, 0.173, 0.6436], ["Nb", 0.5688, 0.8032, 0.5822], ["O", 0.9775, 0.1164, 0.4033], ["O", 0.6429, 0.0867, 0.0682], ["Nb", 0.3937, 0.6141, 0.3605], ["O", 0.7684, 0.4081, 0.1227], ["O", 0.8437, 0.5637, 0.4678], ["O", 0.3595, 0.3196, 0.9202], ["O", 0.4244, 0.1282, 0.3382], ["O", 0.5161, 0.6919, 0.4617], ["O", 0.7947, 0.3409, 0.5277], ["Nb", 0.9725, 0.021, 0.5391], ["O", 0.4891, 0.9113, 0.4699], ["O", 0.4484, 0.4778, 0.1093], ["O", 0.6113, 0.8283, 0.2003], ["Nb", 0.358, 0.1579, 0.9264], ["Nb", 0.1578, 0.7887, 0.421], ["Hf", 0.6655, 0.6043, 0.4227], ["O", 0.2047, 0.1107, 0.9705], ["O", 0.7234, 0.4749, 0.3159], ["O", 0.6296, 0.4982, 0.5527], ["O", 0.1548, 0.7878, 0.2661], ["O", 0.3022, 0.3263, 0.2413], ["O", 0.1578, 0.8121, 0.6044]]}, "run_times": ["r²SCAN and HSE06 on the channel's crystal in our DFT code (8 atoms): 8 s on 16 vCPUs (Intel Xeon).", "melt and quench of the insulator on the channel with PET-MAD, 10 runs (265 atoms): 871 to 1,780 s each on 16 vCPUs (AMD EPYC, Intel Xeon).", "r²SCAN relaxation of the stack in our DFT code, 10 runs (361 atoms): 284 to 570 s each on 16 vCPUs (Intel Xeon).", "melt, quench and vibrations of the glass with PET-MAD, on its energy's gradient, 6 runs (102 atoms): 3,603 to 4,443 s each on 4 vCPUs (AMD EPYC).", "r²SCAN relaxation of the glass in our DFT code, 6 runs (102 atoms): 138 to 469 s each on 16 vCPUs (AMD EPYC, Intel Xeon).", "levels of the glass in our DFT code, once with HSE06 and twice with dielectric-dependent PBE0, 6 runs (102 atoms): 282 to 791 s each on 16 vCPUs (AMD EPYC, Intel Xeon)."]}